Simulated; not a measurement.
{"title": "On α-AlF₃(01-12) with one added AlF₃ unit, AlCl(CH₃)₂ hands one Cl to one Al atom that has 2 already, and leaves with one of the surface's halogen atoms", "sort": "barrier of a ligand exchange", "process": "A model of a step in thermal atomic layer etching. Materials and reagents are varied systematically, so this pair needn't be a known or workable etch.", "equation": "F* + AlCl(CH₃)₂ → Cl* + AlF(CH₃)₂", "notation": "A star marks what is bound to the surface. Each gas is the one written molecule, though some would condense or form dimers, as those of Al and Ga do strongly.", "surface": "α-AlF₃(01-12) with one added AlF₃ unit. The reacting atom is the added Al. Before any exchange it has 5 F as neighbours, of which 1 F is terminal. Only paths that hand the ligand to that atom were searched. It already carries 2 Cl in place of as many of the surface's F, in the lowest form that a search with the potential and DFT's relaxations found. A deeper search found a form 0.08 eV lower in r²SCAN+rVV10, from which no path was sought. That state may be metastable, since the learned potential met a form 0.30 eV below its own lowest, in which a ligand was no longer bonded to the reacting atom, and which DFT didn't calculate.", "series": [{"series": "On fluorides and fluorinated surfaces, AlCl(CH₃)₂ hands one Cl to a metal atom that has 2 already, and leaves with one of the surface's halogen atoms", "what_changes": "the surface", "here": "α-AlF₃(01-12) with one added AlF₃ unit"}, {"series": "On surfaces of AlF₃, AlCl(CH₃)₂ hands one Cl to a metal atom that has 2 already, and leaves with one of the surface's halogen atoms", "what_changes": "the face or the site", "here": "α-AlF₃(01-12) with one added AlF₃ unit"}, {"series": "On α-AlF₃(01-12) with one added AlF₃ unit, a reagent hands one Cl to one Al atom that has 2 already, and leaves with one of the surface's halogen atoms", "what_changes": "the reagent", "here": "AlCl(CH₃)₂"}, {"series": "On α-AlF₃(01-12) with one added AlF₃ unit, AlCl(CH₃)₂ hands one Cl after another to one Al atom", "what_changes": "the number that the atom has already", "here": 2}], "method": {"slab": "The slab was cut from the crystal, at r²SCAN+rVV10's lattice, as a stoichiometric and nonpolar one whose ending the learned potential PET-MAD chose. Both its sides were relaxed in r²SCAN+rVV10 before its lowest atoms were held. One formula unit was then put on top, in the lowest place that the potential found, as a model of a rough surface. For this record DFT relaxed all but the 56 held atoms of the slab's 196 (Al₄₉Cl₂F₁₄₅), in a periodic cell of 13.87 by 13.87 Å at 88° (1.92 nm²) that is 27.5 Å high.", "dft": "Plane-wave PAW DFT, with a cutoff of 570 eV (around which the plane waves fade out), the Γ point alone, Gaussian smearing of 0.02 eV and a dipole correction. Each gas is one molecule in a box, at the same cutoff. Structures were converged on r²SCAN+rVV10's own forces, to 0.03 eV/Å unless a doubt says otherwise, by our optimiser, in which a learned potential only chooses the next point. Each energy is then a single point with a search for lower electronic states, magnetic ones included. The values in HSE06-D3(BJ), rev-vdW-DF2, RPBE and ωB97M-V are such single points on r²SCAN+rVV10's structures, and not those methods' own minima or saddles. RPBE has no dispersion term, so can put a state that dispersion binds, as it does a large adsorbed molecule, far too high.", "search": "Paths were searched with the potential PET-MAD (PET-MAD-S 1.6, learned from r²SCAN without spin), with D3(BJ) added. From 16 choices of reacting atoms it relaxed 423 poses with the bonds half made, tried to climb from 66 of them to saddles, and drove the bonds from 78 other starts, and found 6 paths, repeats included. The choices were of these sorts: Al goes to a bridging F of the same Al atom; Al goes to a bridging F that isn't bonded to that Al atom. One of the lowest paths was then tried in the DFT run that was kept. A path, or another reaction altogether, may exist. Where a path's products lie above its saddle, it was ranked mostly by their energy in the potential.", "warnings": "The optimiser's points go through the program's interface for dynamics, which can warn of a trajectory's energy whenever the search jumps to an unrelated structure. A real change of electronic state at a given structure shows against its single point, and is then listed as a doubt."}, "known_errors": ["This sort missed our check against the temperatures at which chlorosilanes begin to exchange Cl for F on fluoride powders, which tests only an order. Over 14 cases, the path's highest point over the free reagent in r²SCAN+rVV10 put 16 of 22 like pairs (73%) in the measured order, where the mark was 75% and chance gives 50%. No other reagent or sort of surface was tested. Si(CH₃)₄, which doesn't react, lay above SiCl₄ on 5 of the 5 fluorides that have both values, where the mark was 5 of 6. No single step's measured barrier was found.", "A search with twice the effort and another seed led DFT to a highest saddle or a product over 0.1 eV lower in 8 of 28 repeated cases (by up to 1.19 eV), and to another sort of outcome in 3. On bare oxides alone, it found a lower one in 4 of 7. A finer k-mesh changed 14 cases' energies by 0.003 eV on average (0.4% of their mean size), and by at most 0.01.", "Molecules and crystals passed our check of the changes between like cases, against measured or tabulated enthalpies, which include the vibrations that these energies lack. r²SCAN+rVV10's mean errors, with their shares of the enthalpies' mean size, were 0.17 eV (5%) for 19 sublimations of halides, 0.10 eV (9%) for 13 gaseous dimers and adducts, 0.31 eV (33%) for 9 gas reactions that each exchange two to four F for Cl (half of it from InF₃ alone) and 0.33 eV (35%) for 4 reactions that form gaseous acetylacetonates. In the first two groups its values mostly lie above the enthalpies. On r²SCAN+rVV10's structures the four shares were 4, 8, 50 and 52% in HSE06-D3(BJ); 11, 10, 39 and 46% in rev-vdW-DF2; 43, 42, 41 and 53% in RPBE; 4, 5, 35 and 24% in ωB97M-V.", "Energies are electronic ones, extrapolated to no smearing, with no zero-point, thermal or entropy terms and no spin–orbit coupling. They hold for this slab and coverage, and the slab's size wasn't varied for this case.", "No deeper bound state was searched for in this case."], "reacting_bonds": {"where_the_product's_search_began": "Al goes to a bridging F of the same Al atom", "bonds_to_form": ["Cl198–Al192", "Al197–F182"], "bonds_to_break": ["Al197–Cl198"], "bonds_free_to_break_or_stay": ["F182–Al45", "F182–Al192"]}, "outcome": "No path for this step was found, so the barrier is unknown. The search ended thus: “The path has a hump, beyond which no minimum was found.” The product is the lowest that a separate search with the potential found, relaxed by DFT.", "values": [{"quantity": "barrier", "definition": "No path was found.", "eV": null}, {"quantity": "adsorption energy", "definition": "The energy of the adsorbed complex less that of the reactants apart. It's negative where the gas binds. That state is a chemically bound adduct, with Al197–F181 formed. Only places near the reacting sites were searched.", "eV": {"r²SCAN+rVV10": -2.3, "HSE06-D3(BJ)": -2.24, "rev-vdW-DF2": -2.0, "RPBE": -1.04, "ωB97M-V": -2.25}, "agreement": "The slab's 4 methods with dispersion agree on the sign, and span 0.30 eV, or 13% of r²SCAN+rVV10's value. RPBE, without dispersion, has the same sign as r²SCAN+rVV10."}, {"quantity": "reaction energy", "definition": "The energy of the products apart less that of the reactants apart. It's negative where the step releases energy.", "eV": {"r²SCAN+rVV10": 0.25, "HSE06-D3(BJ)": 0.2, "rev-vdW-DF2": 0.18, "RPBE": 0.29, "ωB97M-V": 0.21}, "agreement": "The slab's 4 methods with dispersion agree on the sign, and span 0.07 eV, or 28% of r²SCAN+rVV10's value. RPBE, without dispersion, has the same sign as r²SCAN+rVV10."}, {"quantity": "reaction energy once the surface has settled", "definition": "The same equation's energy, with the surface after in the lowest form that a separate search found for the ligand on that atom. It was relaxed by DFT, at a cutoff of 570 eV throughout, and no path to it was calculated. This record's doubts don't cover that form. It counts from the lower form of the starting surface, and not from the path's own. In that form the metal atom has moved by 4.8 Å, and the value includes that.", "eV": {"r²SCAN+rVV10": 0.31, "rev-vdW-DF2": 0.24, "RPBE": 0.34, "HSE06-D3(BJ)": 0.22, "ωB97M-V": 0.27}, "agreement": "The slab's 4 methods with dispersion agree on the sign, and span 0.09 eV, or 29% of r²SCAN+rVV10's value. RPBE, without dispersion, has the same sign as r²SCAN+rVV10."}], "notes": ["DFT also converged a saddle of a proposed path, at -0.96 eV from the reactants apart, which isn't on the path that is given."], "states": {"about": "All of these are r²SCAN+rVV10's, unless a key names another method. An atom's number is its place in the cell, and a bonded neighbour is any atom within about 1.3 times the sum of the covalent radii, which at a saddle can be a mere contact. Energies count from the surface before the step, with any arriving gas far away. A slab's gap and edges are those of the whole thin slab at its k-points, surface states and underside included, so they aren't the material's own. Where a molecule has no bound empty level, its LUMO is a state of its box. The dipole is the whole cell's, and is positive where its positive end is on top.", "in_order": [{"state": "the surface before the step", "is": "a minimum", "lengths_Å": {"F182–Al45": 1.82, "F182–Al192": 1.86}, "bonded_neighbours_Å": {"Al45": "F169 1.76, F173 1.77, F168 1.81, F182 1.82, F174 1.83, F100 1.83", "F182": "Al45 1.82, Al192 1.86", "Al192": "F194 1.83, F193 1.84, F182 1.86, Cl195 2.07, Cl196 2.35"}, "bader_charges_e": {"Al45": 2.66, "F182": -0.9, "Al192": 2.57}, "gap_eV": {"r²SCAN+rVV10": 5.53, "HSE06-D3(BJ)": 6.47}, "band_edges_from_the_vacuum_eV": {"r²SCAN+rVV10": {"highest_filled": -8.73, "lowest_empty": -3.2}, "HSE06-D3(BJ)": {"highest_filled": -9.41, "lowest_empty": -2.94}}, "dipole_e_Å": 0.26}, {"state": "the arriving gas", "is": "a molecule of AlC₂H₆Cl", "lengths_Å": {"Al197–Cl198": 2.11}, "bonded_neighbours_Å": {"Al197": "C203 1.94, C199 1.94, Cl198 2.11", "Cl198": "Al197 2.11"}, "bader_charges_e": {"Al197": 2.36, "Cl198": -0.85}, "homo_lumo_gap_eV": {"r²SCAN+rVV10": 5.82, "HSE06-D3(BJ)": 6.49}}, {"state": "the adsorbed complex", "is": "a minimum off the path, the lowest that was found with the gas whole, which may lie at another site", "energy_eV": -2.3, "lengths_Å": {"Al197–Cl198": 2.32, "Al197–F181": 1.83, "Cl198–Al44": 2.33}, "bonded_neighbours_Å": {"Al44": "F171 1.77, F97 1.78, F170 1.81, F172 1.83, F174 1.83, Cl198 2.33", "F181": "Al46 1.76, Al197 1.83", "Al197": "F181 1.83, C199 1.93, C203 1.94, Cl198 2.32", "Cl198": "Al197 2.32, Al44 2.33"}, "bader_charges_e": {"Al44": 2.64, "F181": -0.91, "Al197": 2.42, "Cl198": -0.83, "sum over the atoms from the gas": 0.09}, "gap_eV": {"r²SCAN+rVV10": 4.33, "HSE06-D3(BJ)": 5.22}, "dipole_e_Å": 0.58, "other_bonds_since_the_reactants": "Al44–Cl198 and F181–Al197 formed"}, {"state": "the surface after the step", "is": "a minimum", "lengths_Å": {"Cl198–Al192": 2.39}, "bonded_neighbours_Å": {"Al45": "F169 1.76, F173 1.77, F168 1.81, F100 1.82, F174 1.82, Cl198 2.29", "Al192": "F193 1.82, F194 1.84, Cl195 2.07, Cl196 2.37, Cl198 2.39", "Cl198": "Al45 2.29, Al192 2.39"}, "bader_charges_e": {"Al45": 2.64, "Al192": 2.54, "Cl198": -0.81}, "gap_eV": {"r²SCAN+rVV10": 5.58, "HSE06-D3(BJ)": 6.5}, "band_edges_from_the_vacuum_eV": {"r²SCAN+rVV10": {"highest_filled": -8.78, "lowest_empty": -3.2}, "HSE06-D3(BJ)": {"highest_filled": -9.45, "lowest_empty": -2.95}}, "dipole_e_Å": 0.24, "other_bonds_since_the_reactants": "Al45–Cl198 formed"}, {"state": "the leaving gas", "is": "a molecule of AlC₂H₆F", "lengths_Å": {"Al197–F182": 1.66}, "bonded_neighbours_Å": {"F182": "Al197 1.66", "Al197": "F182 1.66, C203 1.94, C199 1.94"}, "bader_charges_e": {"F182": -0.89, "Al197": 2.41}, "homo_lumo_gap_eV": {"r²SCAN+rVV10": 6.15, "HSE06-D3(BJ)": 6.68}}]}, "structures": {"about": "Positions in Å of the reacting groups and the atoms that hold them, with the vacuum along +z. The minima and saddles are r²SCAN+rVV10's. The slab is periodic in its plane, so two bonded atoms may be printed a cell apart.", "the surface before the step": "Al45 0.58 3.76 14.93; F100 -1.21 4.09 15.15; F168 0.39 3.80 13.12; F169 0.11 2.08 14.83; F173 2.27 3.42 14.49; F174 0.88 5.57 14.97; F182 1.17 3.42 16.61; Al192 2.49 2.22 17.16; F193 3.59 0.95 16.41; F194 3.72 3.36 16.40; Cl195 2.78 2.41 19.20; Cl196 0.92 0.48 16.99", "the surface after the step": "Al45 0.56 3.81 14.89; F100 -1.23 4.15 14.95; F168 0.52 3.68 13.08; F169 0.12 2.10 14.92; F173 2.27 3.40 14.66; F174 0.88 5.60 14.75; Al192 2.70 2.11 17.28; F193 3.71 0.87 16.42; F194 3.84 3.29 16.45; Cl195 3.18 2.08 19.29; Cl196 1.03 0.45 17.00; Cl198 0.99 3.78 17.13"}, "run_times": ["search for low forms with the learned potential PET-MAD and D3(BJ), 7 runs (192 to 196 atoms): 1,807 to 7,269 s each on 16 vCPUs (AMD EPYC, Intel Xeon).", "r²SCAN+rVV10 relaxation, with the learned potential PET-MAD choosing the steps, 17 runs (196 to 206 atoms): 86 to 326 s each on 16 vCPUs (AMD EPYC, Intel Xeon).", "r²SCAN+rVV10 single point, with a search for lower electronic states, 17 runs (196 to 206 atoms): 96 to 556 s each on 16 vCPUs (AMD EPYC, Intel Xeon, Intel Xeon 6975P-C).", "search for a molecule's low forms with the learned potential OrbMol-v2, 2 runs (10 atoms): 18 to 21 s each on 8 vCPUs (AMD EPYC).", "search for the step's paths with the learned potential PET-MAD and D3(BJ), 2 runs (206 atoms): 20,707 to 30,101 s each on 16 vCPUs (AMD EPYC, Intel Xeon).", "r²SCAN+rVV10 relaxation of a molecule in the DFT code, with the learned potential PET-MAD choosing the steps, 3 runs (10 atoms): 19 to 50 s each on 8 vCPUs (AMD EPYC, Intel Xeon).", "r²SCAN+rVV10 single point of a molecule in the DFT code, with a search for lower electronic states, 5 runs (10 atoms): 26 to 54 s each on 8 vCPUs (AMD EPYC, AMD EPYC 9755).", "r²SCAN+rVV10 search for saddles and their ends in the DFT code, with the learned potential PET-MAD choosing the steps, 2 runs (206 atoms): 3,411 to 13,439 s each on 16 vCPUs (AMD EPYC, Intel Xeon).", "search for the lowest product with the learned potential PET-MAD and D3(BJ) (206 atoms): 854 s on 16 vCPUs (AMD EPYC).", "rev-vdW-DF2 single point of a molecule in the DFT code, with a search for lower electronic states, 4 runs (10 atoms): 18 to 46 s each on 8 vCPUs (AMD EPYC, Intel Xeon).", "RPBE single point of a molecule in the DFT code, with a search for lower electronic states, 4 runs (10 atoms): 11 to 16 s each on 8 vCPUs (AMD EPYC).", "HSE06-D3(BJ) single point of a molecule in the DFT code, with a search for lower electronic states, 4 runs (10 atoms): 24 to 37 s each on 8 vCPUs (AMD EPYC).", "ωB97M-V single point of a molecule in the DFT code, with a search for lower electronic states, 2 runs (10 atoms): 50 to 139 s each on 8 vCPUs (AMD EPYC, Intel Xeon).", "rev-vdW-DF2 single point, with a search for lower electronic states, 7 runs (196 to 206 atoms): 74 to 344 s each on 16 vCPUs (AMD EPYC, Intel Xeon, Intel Xeon 6975P-C).", "RPBE single point, with a search for lower electronic states, 7 runs (196 to 206 atoms): 56 to 117 s each on 16 vCPUs (AMD EPYC, AMD EPYC 9755, Intel Xeon).", "HSE06-D3(BJ) single point, with a search for lower electronic states, 5 runs (196 to 206 atoms): 20 to 24 s each on one H100.", "ωB97M-V single point, with a search for lower electronic states, 4 runs (196 to 206 atoms): 41 to 49 s each on one H100.", "r²SCAN+rVV10 force constants by finite differences in the DFT code, 4 runs (196 to 206 atoms): 1,543 to 2,744 s each on 16 vCPUs (AMD EPYC, AMD EPYC 9755, Intel Xeon).", "r²SCAN+rVV10 force constants by finite differences in the DFT code, 2 runs (10 atoms): 100 to 108 s each on 8 vCPUs (AMD EPYC).", "search for low forms with the learned potential PET-MAD and D3(BJ) (196 atoms): 4,768 s on 32 vCPUs (AMD EPYC).", "HSE06-D3(BJ) single point, with a search for lower electronic states (196 atoms): 17 s on one H200.", "ωB97M-V single point, with a search for lower electronic states, 2 runs (196 atoms): 51 to 52 s each on one H200.", "HSE06-D3(BJ) single point, with a search for lower electronic states (196 atoms): 584 s on 16 vCPUs (Intel Xeon).", "ωB97M-V single point, with a search for lower electronic states (196 atoms): 2,451 s on 16 vCPUs (Intel Xeon).", "r²SCAN+rVV10 relaxation of a molecule in the DFT code, with the learned potential OrbMol-v2 choosing the steps, 2 runs (10 atoms): 19 to 28 s each on 16 vCPUs (AMD EPYC).", "a run of the DFT code that needed more memory, 2 runs (10 atoms): 33 to 49 s each on 8 vCPUs (AMD EPYC).", "ωB97M-V single point of a molecule in the DFT code, with a search for lower electronic states, 2 runs (10 atoms): 17 to 19 s each on one H200."]}